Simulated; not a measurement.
{"formula": "PtVSe4", "space_group": "Cm", "property": "orbital make-up of the electronic states", "method": {"name": "r²SCAN+rVV10, with Löwdin's projections of the states", "program": "our DFT code", "known_error": "In our tests on 61 crystals, our DFT code and VASP agreed within 0.05 eV on a centre and 1 point on a share nine times in ten, but another choice of orbitals often changes a share by 10 to 60% of itself, and typically moves a centre by 0.1 eV, or by 0.3 for an early metal's d and 0.7 for a metal's p."}, "notes": ["Our DFT code projects the states on free atoms' orbitals, made orthogonal by Löwdin's method, and our own script averages over energy, so counts and shares are approximate.", "A shell's centre is the mean energy of the middle 80% of its filled states, over all its element's atoms, and its marks are the means around their 10% and 90% points. Its count includes its share of the bonds, so a formally empty shell has one too.", "Energies are from the valence-band top, and states are counted down to −12 eV, or −17 for V 3d and Se 4p. A shell may have gaps between its marks, so its centre is a mean and needn't be a level. Weight in a distant band can pull a mark far out, and the centre too.", "The shares of the highest filled and the lowest empty state are means over any states that are degenerate with them. Those within 0.3 eV can differ, since a flatter band nearby can outweigh that state.", "The rest of the states lies in shells that aren't named, such as most elements' outer s, or in no orbital, as between the atoms. Most metals' empty p shells aren't projected on, so their neighbours' counts and shares take in part of that weight.", "These states are calculated without spin–orbit coupling, which would split Pt 5d and Se 4p.", "The remaining notes are on the crystal's structure and ground state.", "Without a U, the gap in r²SCAN+rVV10 of a compound with moments on an open d shell can be several times too narrow.", "r²SCAN+rVV10 can choose the wrong magnetic order, or give one to a crystal that really has none."], "structure": {"cell": {"a": 12.399, "b": 3.594, "c": 5.891, "beta": 100.22}, "sites": [["Pt", "2a", 0, 0, 0], ["V", "2a", 0.4957, 0, 0.5766], ["Se", "2a", 0.1052, 0, 0.4051], ["Se", "2a", 0.3929, 0, 0.1501], ["Se", "2a", 0.6331, 0, 0.9112], ["Se", "2a", 0.8625, 0, 0.6248]], "relaxed_in": "r²SCAN+rVV10", "starting_structure": "a calculated one from the Alexandria database"}, "values": {"filled_shells": {"Pt 5d": {"electrons_per_atom": 8.4, "centre_eV": -4.58, "lower_mark_eV": -6.1, "upper_mark_eV": -2.2}, "V 3d": {"electrons_per_atom": 3.8, "centre_eV": -2.09, "lower_mark_eV": -5.6, "upper_mark_eV": -0.3}, "Se 4p": {"electrons_per_atom": 4.3, "centre_eV": -3.32, "lower_mark_eV": -6.0, "upper_mark_eV": -1.1}}, "shares_within_0.3_eV_of_the_valence_band_top_percent": {"V 3d": 63, "Se 4p": 33, "Pt 5d": 2, "the rest": 2}, "shares_within_0.3_eV_of_the_conduction_band_bottom_percent": {"Se 4p": 43, "V 3d": 34, "Pt 5d": 18, "the rest": 5}, "shares_of_the_highest_filled_state_percent": {"Se 4p": 92, "V 3d": 6, "the rest": 1}, "shares_of_the_lowest_empty_state_percent": {"Se 4p": 52, "Pt 5d": 23, "V 3d": 21, "the rest": 5}, "other_spins_edge_below_the_valence_band_top_eV": 0.12, "other_spins_edge_above_the_conduction_band_bottom_eV": 0.07, "top_and_bottom_have_opposite_spins": false}, "ground_state": {"method": "r²SCAN+rVV10", "program": "our DFT code", "energy_above_hull_meV_per_atom": 49, "magnetic_order": "ferromagnetic"}, "run_times": {"this_property": ["Our DFT code, r²SCAN+rVV10 single point with density of states (6 atoms, 405 k-points, 2,560-point k-mesh for the density of states, spin-polarised): 97 s on 16 vCPUs (AMD EPYC)."]}}